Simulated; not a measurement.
{"formula": "PdAu3Al2", "space_group": "C2/m", "property": "Mössbauer parameters", "of": {"nucleus": "197Au"}, "method": {"name": "r²SCAN", "program": "dft", "known_error": "Those of linear gold(I) were 11 to 38% too small, and those of square-planar gold(III) up to 1.9 mm/s off, most of all where the measured one is near zero."}, "notes": ["Spin–orbit coupling is left out, which can move the gradients at and beside Au. In our tests it moved some heavy elements' by next to nothing, and Bi's in Bi₂Se₃ by over half."], "values": {"sites": {"Au1": {"isomer_shift_mm_per_s": null, "quadrupole_splitting_mm_per_s": 1.16, "Vzz_1e21_V_per_m2": 10.2, "asymmetry": 0.66, "Vzz_axis": "at 49° to its shortest bond (to Al)"}, "Au2": {"isomer_shift_mm_per_s": null, "quadrupole_splitting_mm_per_s": 0.41, "Vzz_1e21_V_per_m2": 3.68, "asymmetry": 0.56, "Vzz_axis": "at 39° to its shortest bond (to Al)"}, "Au3": {"isomer_shift_mm_per_s": null, "quadrupole_splitting_mm_per_s": -1.02, "Vzz_1e21_V_per_m2": -8.84, "asymmetry": 0.73, "Vzz_axis": "at 75° to its shortest bond (to Al)"}}}, "structure": {"cell": {"a": 12.561, "b": 3.901, "c": 8.982, "beta": 118.11}, "sites": [["Pd", "4i", 0.1279, 0, 0.0766], ["Au", "4i", 0.038, 0, 0.3488], ["Au", "4i", 0.2921, 0, 0.6382], ["Au", "4i", 0.3752, 0, 0.3563], ["Al", "4i", 0.2136, 0, 0.8684], ["Al", "4i", 0.4744, 0, 0.1328]], "relaxed_in": "r²SCAN", "starting_structure": "a calculated one from the Alexandria database"}, "ground_state": {"method": "r²SCAN", "program": "dft", "energy_above_hull_meV_per_atom": 77, "magnetic_order": "none"}, "notes_on_the_results": {"notes": ["The parameters are for atoms at rest. Velocities are for the γ ray of 77.3 keV. The splitting has the sign of eQVzz, for the ground level's tabulated quadrupole moment Q of +547 mb (Stone, IAEA, INDC(NDS)-0833, 2021). A site's number counts its element's sites in the structure's order.", "At Au1 the isomer shift comes out as +1.36 mm/s.", "At Au2 the isomer shift comes out as +0.72 mm/s.", "At Au3 the isomer shift comes out as +1.31 mm/s.", "By Löwdin's projections in the DFT code, Au1's d orbitals hold 9.68 electrons, and dxy + dx²−y² − (dxz + dyz)/2 − dz² is −0.02, with z along the axis of Vzz; Au2's d orbitals hold 9.71 electrons, and dxy + dx²−y² − (dxz + dyz)/2 − dz² is 0.00, with z along the axis of Vzz; Au3's d orbitals hold 9.69 electrons, and dxy + dx²−y² − (dxz + dyz)/2 − dz² is −0.03, with z along the axis of Vzz. These counts move charge from anions to cations, so they compare only between sites with like neighbours, and to about 0.03 electron. A positive imbalance makes Vzz more positive, but uneven p orbitals, which aren't counted, often outweigh it.", "The isomer shift is against a source in Pt, from the density at the nucleus by a straight line that is fitted to the measured shifts of 12 sites. It misses those by nearly a fifth of their range, so the shift isn't given as a value."]}, "run_times": {"this_property": ["r²SCAN single point with electric field gradients (12 atoms, 1,080 k-points): 33 s on 16 vCPUs (Intel Xeon).", "r²SCAN single point with electric field gradients on a coarser k-mesh as a check (12 atoms, 432 k-points): 43 s on 4 vCPUs (Intel Xeon).", "r²SCAN single point (12 atoms, 432 k-points): 16 s on 16 vCPUs (AMD EPYC).", "Together these used 16 vCPU-minutes."]}}